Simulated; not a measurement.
{"series": "Knocking Hf, kicked with any ligands of its own, off hydroxylated monoclinic HfO₂(-111), with 2.3 terminal OH and 2.3 bridging OH per nm², along the normal, after a modification (OH replaced by Br)", "what_changes": "the coverage, and with it the site", "about": "These values are gathered from the members' own records, and the series may have further members that aren't given here. A pair of members is compared in the methods that have both. The methods disagree on it if two put it in opposite orders, each by more than any stated margin, and it's otherwise too close to tell if one is within that margin. Signs are counted likewise. A percentage is null where the mean size is within the margin. Agreement between methods doesn't show that they're right.", "quantities": [{"quantity": "the least kick that takes it off, in eV", "methods_and_checks": ["Molecular dynamics in r²SCAN in VASP, on few k-points, with each threshold found to within 3%. Where surfaces are compared, each has one site, chosen for its few bonds to the host, and beside a foreign atom if any is. It needn't be the easiest site. A group's atoms all get the same velocity, and the threshold for a recoil of just one of them could be quite different. A sample was searched again in other functionals. Three thresholds in r²SCAN were checked against electron-beam damage. A threshold's largest part is the energy to free an atom, which was checked by 24 elements' cohesive energies, without zero-point or spin–orbit terms. In r²SCAN those are a mean of 0.36 eV (6%) off, and the differences between elements 0.51 eV (25%), of which 94% have the right sign. The three thresholds meet the marks that were set beforehand, and those differences miss theirs, of 20%. Neither check has a surface of this sort, so it's unchecked."], "members": [{"member": "none: Hf from atom 105, with 6 bonds to O", "note": "HfO₂(OH) leaves. After a weaker kick it comes back while moving fast sideways, and might then bounce off. Its own record lists doubts.", "r²SCAN": 21.5}, {"member": "1 in the cell, or 0.8 per nm²: Hf from atom 106, with 7 bonds to Br and O", "note": "HfBrO(OH) leaves.", "r²SCAN": 21.6}]}, {"quantity": "the frozen removal energy, in eV", "methods_and_checks": ["In VASP, on few k-points. The energy to take the kicked atoms far away with every atom frozen, theirs and the slab's, as single points on the r²SCAN structure. The slab and the free atoms are each neutral, and each the lowest that a few starting spins led to. The other methods start from r²SCAN's electronic states, and only rVV10 has long-range dispersion. Nothing relaxes, so it's more than a desorption energy. It can't be measured."], "members": [{"member": "none: Hf from atom 105, with 6 bonds to O", "note": "Its own record lists doubts.", "r²SCAN": 24.6, "r²SCAN+rVV10": 24.93, "PBEsol": 24.55, "RPBE": 22.16, "HSE06": 24.7}, {"member": "1 in the cell, or 0.8 per nm²: Hf from atom 106, with 7 bonds to Br and O", "r²SCAN": 24.8, "r²SCAN+rVV10": 25.14, "PBEsol": 24.79, "RPBE": 22.32, "HSE06": 24.96}], "agreement": {"margin": 0.1, "all methods": {"on_each_member's_sign": {"agree": 2, "disagree": 0}, "on_each_pair's_order": {"agree": 1, "disagree": 0}}, "r²SCAN+rVV10 against r²SCAN": {"on_each_member's_sign": {"agree": 2, "disagree": 0}, "on_each_pair's_order": {"agree": 1, "disagree": 0}, "mean_difference": 0.335, "mean_absolute_difference_as_percent_of_the_mean_size": 1.4, "mean_absolute_difference_in_changes_between_members_as_percent_of_their_mean_size": 5.0}, "PBEsol against r²SCAN": {"on_each_member's_sign": {"agree": 2, "disagree": 0}, "on_each_pair's_order": {"agree": 1, "disagree": 0}, "mean_difference": -0.03, "mean_absolute_difference_as_percent_of_the_mean_size": 0.1, "mean_absolute_difference_in_changes_between_members_as_percent_of_their_mean_size": 20.0}, "RPBE against r²SCAN": {"on_each_member's_sign": {"agree": 2, "disagree": 0}, "on_each_pair's_order": {"agree": 1, "disagree": 0}, "mean_difference": -2.46, "mean_absolute_difference_as_percent_of_the_mean_size": 10.0, "mean_absolute_difference_in_changes_between_members_as_percent_of_their_mean_size": 20.0}, "HSE06 against r²SCAN": {"on_each_member's_sign": {"agree": 2, "disagree": 0}, "on_each_pair's_order": {"agree": 1, "disagree": 0}, "mean_difference": 0.13, "mean_absolute_difference_as_percent_of_the_mean_size": 0.5, "mean_absolute_difference_in_changes_between_members_as_percent_of_their_mean_size": 30.0}}}]}